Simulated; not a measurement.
{"formula": "InSnF3", "space_group": "Cm", "property": "band gap", "method": {"name": "HSE06, without phonons or spin–orbit coupling, but for the values that name the coupling", "program": "dft", "known_error": "In our tests on 31 oxides and halides of Zn, Cd, Ga, In, Ge, Sn or Sb, HSE06's gap was nearly always narrower than the measured one, by 0.55 eV on average."}, "notes": ["HSE06's band edges were sought on its k-mesh, at points where the ground state's bands lie at or near their edges, and where its own levels pointed to a narrower gap. So a place that symmetry doesn't fix is usually taken from those bands, and is only rough.", "The change that spin–orbit coupling makes to the gap is from HSE06 made self-consistent with it.", "Coordinates of k are in the reciprocal axes of the conventional cell."], "values": {"band_gap_eV": 2.47, "gap_type": "indirect", "valence_top_at": "Γ", "conduction_bottom_at": "near k = (0.67, 0, 0.19)", "least_direct_gap_eV": 3.44, "least_direct_gap_at": "near k = (0.33, 0.42, −0.44)", "band_gap_with_spin_orbit_eV": 2.45, "least_direct_gap_with_spin_orbit_eV": 3.39}, "structure": {"cell": {"a": 8.89, "b": 4.154, "c": 6.189, "beta": 122.66}, "sites": [["In", "2a", 0, 0, 0], ["Sn", "2a", 0.4859, 0, 0.4767], ["F", "2a", 0.0701, 0, 0.64], ["F", "2a", 0.5484, 0, 0.8588], ["F", "2a", 0.7519, 0, 0.5947]], "relaxed_in": "r²SCAN+rVV10", "starting_structure": "a calculated one, made by putting other elements into a structure from the Materials Project or the Crystallography Open Database and relaxing it with the learned potential PET-OMat"}, "ground_state": {"method": "r²SCAN+rVV10", "program": "dft", "energy_above_hull_meV_per_atom": 97, "band_gap_eV": 1.99, "band_gap_with_spin_orbit_eV": 1.97, "magnetic_order": "none"}, "notes_on_the_results": {"notes": ["The remaining notes are on the crystal's structure and ground state.", "The crystal's relaxation began in space group P1 with 5 atoms in the primitive cell, and ended within 0.03 Å of the higher symmetry of space group Cm."]}, "run_times": {"this_property": ["HSE06 single point with band energies, 2 runs (5 atoms): 4 s (48 k-points, bands at 2 k-points) and 11 s (90 k-points, bands at 7 k-points) on 16 vCPUs.", "HSE06+SOC single point with band energies (5 atoms, 48 k-points, bands at 2 k-points): 36 s on 16 vCPUs (AMD EPYC).", "Together these used 14 vCPU-minutes."]}}